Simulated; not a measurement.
{"formula": "CaLaCoNbO6", "space_group": "Pc", "property": "electric field gradients and quadrupole couplings", "method": {"name": "r²SCAN+U (U = 2.3 eV on Co)", "program": "dft", "known_error": "In our tests on 74 crystals, none a known magnet or with a U, 83 quadrupole couplings lay typically 10% from the measured ones, but small ones can be far off, and in four salts with nearly degenerate d orbitals Fe's Mössbauer splittings were mostly 1.6 to 3 times too large."}, "notes": ["The gradients are for atoms at rest. Vzz is the tensor's principal value of largest size. A coupling is the size of eQVzz/h, for the isotope's tabulated quadrupole moment Q (Stone, IAEA, INDC(NDS)-0833, 2021). A site's number counts its element's sites in the structure's order.", "The gradients are those of the magnetic state, whose order, uneven filling of the orbitals or slight distortion can give a site a gradient or an asymmetry that the structure's symmetry forbids. Where it makes a site's atoms differ, the largest is given. An NQR line leaves out the hyperfine field of that order, which would split it.", "The remaining notes are on the crystal's structure and ground state.", "In our tests on oxides, the gap in r²SCAN with a U missed measured ones by 0.5 eV on average, and was about as often too wide as too narrow.", "r²SCAN+U can choose the wrong magnetic order, or give one to a crystal that really has none."], "caution": "Some of these results are doubtful; see the notes after them.", "structure": {"cell": {"a": 5.535, "b": 5.682, "c": 9.631, "beta": 124.93}, "sites": [["Ca", "2a", 0, 0.1965, 0], ["La", "2a", 0.4733, 0.2961, 0.4967], ["Co", "2a", 0.2339, 0.2513, 0.7484], ["Nb", "2a", 0.7329, 0.2464, 0.2465], ["O", "2a", 0.0649, 0.0468, 0.2926], ["O", "2a", 0.3978, 0.4435, 0.2018], ["O", "2a", 0.4852, 0.0361, 0.6982], ["O", "2a", 0.5884, 0.2768, 0.0056], ["O", "2a", 0.8895, 0.2168, 0.4907], ["O", "2a", 0.9784, 0.4652, 0.8007]], "relaxed_in": "r²SCAN+U (U = 2.3 eV on Co)", "starting_structure": "a calculated one from the Materials Project"}, "values": {"sites": {"Ca": {"Vzz_1e21_V_per_m2": -2.17, "asymmetry": 0.25, "isotope": "43Ca", "quadrupole_coupling_size_MHz": 2.15, "highest_NQR_line_MHz": 0.457}, "La": {"Vzz_1e21_V_per_m2": -10.9, "asymmetry": 0.24, "isotope": "139La", "quadrupole_coupling_size_MHz": 54.4, "highest_NQR_line_MHz": 11.6}, "Co": {"Vzz_1e21_V_per_m2": 10.1, "asymmetry": 0.39, "isotope": "59Co", "quadrupole_coupling_size_MHz": 102, "highest_NQR_line_MHz": 21.6}, "Nb": {"Vzz_1e21_V_per_m2": -1.31, "asymmetry": 0.81, "Vzz_axis": "at 43° to its shortest bond (to O)", "isotope": "93Nb", "quadrupole_coupling_size_MHz": 10.1, "highest_NQR_line_MHz": 1.59}, "O1": {"Vzz_1e21_V_per_m2": 1.68, "asymmetry": 0.73, "isotope": "17O", "quadrupole_coupling_size_MHz": 1.04, "highest_NQR_line_MHz": 0.287}, "O2": {"Vzz_1e21_V_per_m2": -2.14, "asymmetry": 0.28, "isotope": "17O", "quadrupole_coupling_size_MHz": 1.32, "highest_NQR_line_MHz": 0.391}, "O3": {"Vzz_1e21_V_per_m2": 1.59, "asymmetry": 0.62, "isotope": "17O", "quadrupole_coupling_size_MHz": 0.984, "highest_NQR_line_MHz": 0.277}, "O4": {"Vzz_1e21_V_per_m2": -1.85, "asymmetry": 0.83, "isotope": "17O", "quadrupole_coupling_size_MHz": 1.15, "highest_NQR_line_MHz": 0.312}, "O5": {"Vzz_1e21_V_per_m2": 2.03, "asymmetry": 0.52, "isotope": "17O", "quadrupole_coupling_size_MHz": 1.26, "highest_NQR_line_MHz": 0.361}, "O6": {"Vzz_1e21_V_per_m2": -2.12, "asymmetry": 0.39, "isotope": "17O", "quadrupole_coupling_size_MHz": 1.31, "highest_NQR_line_MHz": 0.382}}}, "ground_state": {"method": "r²SCAN+U", "program": "dft", "energy_above_hull_meV_per_atom": 0, "magnetic_order": "antiferromagnetic"}, "notes_on_the_results": {"notes": ["By Löwdin's projections, Nb's d orbitals hold 3.11 electrons, and dxy + dx²−y² − (dxz + dyz)/2 − dz² is −0.03, with z along the axis of Vzz. These counts move charge from anions to cations, so they compare only between sites with like neighbours, and to about 0.03 electron. A positive imbalance makes Vzz more positive, but uneven p orbitals, which aren't counted, often outweigh it.", "Where the asymmetry is near 1, Vzz's sign and axis say little.", "The remaining notes are on the crystal's structure and ground state.", "The electrons with a U may settle in several states, and this is the lowest that a search found in this cell."]}, "run_times": {"this_property": ["r²SCAN+U single point with electric field gradients (40 atoms, 80 k-points, spin-polarised): 65 s on 16 vCPUs (AMD EPYC).", "r²SCAN+U single point (40 atoms, 80 k-points, spin-polarised): 2.0 min on 16 vCPUs (AMD EPYC).", "Together these used 49 vCPU-minutes."]}}